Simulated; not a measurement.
{"formula": "GdB2C2", "space_group": "P4/mbm", "property": "plasma frequency and Fermi velocity", "method": {"name": "r²SCAN", "program": "The DFT code and BoltzTraP2 26.3.1", "known_error": "In our tests on 28 metals, its plasma frequencies missed the measured ones by 13% in the median and were mostly too high, most of all in the magnets Fe and FeSn, at 1.7 and 2.6 times the measured."}, "notes": ["BoltzTraP2 interpolated the bands from 273 irreducible k-points. The sums over the Fermi surface are at 300 K, without spin–orbit coupling. The plasma frequency is Drude's, unscreened. All electrons are taken to have one mean free path λ, which isn't calculated. Correlations that make electrons heavier are left out.", "These are the figures of the magnetic order that is given, and can change much with that order.", "The remaining notes are on the crystal's structure and ground state.", "r²SCAN can choose the wrong magnetic order in a metal."], "structure": {"cell": {"a": 5.348, "c": 3.659}, "sites": [["Gd", "2a", 0, 0, 0], ["B", "4h", 0.1369, 0.6369, 0.5], ["C", "4h", 0.3382, 0.8382, 0.5]], "relaxed_in": "r²SCAN", "starting_structure": "a calculated one from the Materials Project"}, "values": {"plasma_frequency_eV": 4.53, "rms_fermi_velocity_1e5_m_per_s": 6.97, "resistivity_times_mean_free_path_1e-16_ohm_m2": 17.6, "lowest_plasma_frequency_eV": 4.33, "highest_plasma_frequency_eV": 4.91, "resistivity_times_mean_free_path_along_best_axis_1e-16_ohm_m2": 13.7, "resistivity_times_mean_free_path_along_worst_axis_1e-16_ohm_m2": 20.4}, "ground_state": {"method": "r²SCAN", "program": "dft", "energy_above_hull_meV_per_atom": 0, "magnetic_order": "antiferromagnetic"}, "notes_on_the_results": {"notes": ["The plasma frequency is 4.33 eV in the ab plane and 4.91 along c, with a root mean square of 4.53. On their own k-mesh, these sums have 0.17 states per eV and atom at the Fermi level.", "The resistivity times λ is 20.4 × 10⁻¹⁶ Ω m² in the ab plane and 13.7 along c, with a harmonic mean of 17.6."]}, "run_times": {"this_property": ["r²SCAN single point with band energies, 3 runs (10 atoms, 882 k-points, spin-polarised): from 13 s (bands at 100 k-points) to 20 s (bands at 320 k-points) on 16 vCPUs (AMD EPYC), summing to 48 s.", "BoltzTraP2, band interpolation and Boltzmann transport, 2 runs (10 atoms, 4 bands): 8 s (100 irreducible k-points) and 8 s (273 irreducible k-points) on 4 vCPUs (Intel Xeon).", "Together these used 14 vCPU-minutes."]}}